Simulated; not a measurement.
{"formula": "NiSb3(PO4)6", "space_group": "R3", "property": "surface energy and band edges", "of": {"face": "(1 0 -1 1)", "terminations": ["O (out of PO), with O at 0.85 Å, P (out of PO) at 1.39 Å and O at 1.50 Å beneath it as cut", "O (out of PO), with Ni at 0.73 Å, P (out of PO) at 1.45 Å and 2 O at 1.71 Å beneath it as cut"]}, "method": {"name": "r²SCAN+U (U = 2.4 eV on Ni) on a slab", "program": "dft"}, "notes": ["The cut isn't flat, but goes round some atoms.", "The cut breaks 4.7 Ni–O (1.95 to 1.97 Å) and 4.7 Sb–O (1.95 to 1.96 Å) bonds per nm², for the two new faces together.", "The slab's two sides differ, so its energy and stress are their means, and any pair of numbers is in the order of the terminations.", "The slab is bare and stoichiometric. A learned potential (PET-OMat) chose its cut and starting positions, from which r²SCAN+U relaxed it, with its middle held.", "The values leave out spin–orbit coupling.", "The remaining notes are on the crystal's structure and ground state.", "In our tests on oxides, the gap in r²SCAN with a U missed measured ones by 0.5 eV on average, and was about as often too wide as too narrow.", "r²SCAN+U can choose the wrong magnetic order, or give one to a crystal that really has none."], "caution": "Some of these results are doubtful; see the notes after them.", "values": {"mean_surface_energy_J_per_m2": null, "ionisation_energy_eV": null, "electron_affinity_eV": null}, "structure": {"cell": {"a": 8.273, "c": 22.217}, "sites": [["Ni", "3a", 0, 0, -0.0009], ["Sb", "3a", 0, 0, 0.2092], ["Sb", "3a", 0, 0, 0.4945], ["Sb", "3a", 0, 0, 0.7034], ["P", "9b", 0.0025, 0.7127, 0.6033], ["P", "9b", 0.004, 0.2848, 0.0994], ["O", "9b", 0.0001, 0.8028, 0.5426], ["O", "9b", 0.0334, 0.2027, 0.4418], ["O", "9b", 0.0835, 0.2213, 0.7537], ["O", "9b", 0.0855, 0.2201, 0.0515], ["O", "9b", 0.1429, 0.4612, 0.8279], ["O", "9b", 0.1647, 0.6969, 0.9301], ["O", "9b", 0.1968, 0.7565, 0.6176], ["O", "9b", 0.1976, 0.7532, 0.319]], "relaxed_in": "r²SCAN+U (U = 2.4 eV on Ni)", "starting_structure": "a calculated one from the Alexandria database", "slab": {"atoms": 102, "thickness_A": 20.5, "surface_cell": {"a": 8.27, "b": 8.81, "gamma": 118.0}}}, "ground_state": {"method": "r²SCAN+U", "program": "dft", "energy_above_hull_meV_per_atom": 13, "magnetic_order": "ferromagnetic", "kind_of_order_is_decided_in_this_method": false}, "notes_on_the_results": {"notes": ["The slab, or the cell that it's set against, may not have kept the crystal's state of spins and orbitals, since the slab has under a quarter of that cell's gap. More than 3.5 Å below the face, neighbouring atoms move 0.7 Å against each other as the slab relaxes, so it may no longer be a piece of this crystal. So its figures are unreliable, and none is given as a value.", "In the slab's middle, the orbitals that have a U started from the crystal's own filling. Near its faces they went on from a thinner slab's, which had started from that too. The free atoms were slightly shaken. Some or all of the outer Ni ions ended in another filling than the crystal's. The outer ions' other fillings weren't searched, and one may lie lower.", "The remaining notes are on the crystal's structure and ground state.", "The magnetic order is undecided, since the lowest states are too close to rank with confidence. The spins lie 8.3 Å or more apart and hardly couple, so they would be paramagnetic at all but the lowest temperatures."], "on_the_method": {"known_error": "None applies, since it gives no value."}}, "run_times": {"this_property": ["The learned potential PET-OMat, first guess at the structure, which DFT may not use (34 atoms): 12 s on 4 vCPUs (Intel Xeon).", "The learned potential PET-OMat, screening and relaxations of candidate slabs, 6 runs: from 7 s (at most 96 atoms) to 17 min (at most 200 atoms, 12 faces) on 16 vCPUs, summing to 33 min.", "r²SCAN+U single point, 28 runs (spin-polarised): from 24 s (34 atoms, 36 k-points) to 66 min (102 atoms, 49 k-points, cell with vacuum) on 16 vCPUs (Intel Xeon), summing to 6.2 h.", "r²SCAN+U single point, 2 runs (170 atoms, 35 k-points, spin-polarised, cell with vacuum): 34 to 56 min each on 32 vCPUs (Intel Xeon).", "r²SCAN+U relaxation in a fixed cell, 15 runs (spin-polarised): from 81 s (34 atoms, 36 k-points, 6 steps) to 57 min (102 atoms, 25 k-points, cell with vacuum, 14 steps) on 16 vCPUs, summing to 3.0 h.", "r²SCAN+U single point with band energies, 2 runs (102 atoms, bands at 20 k-points, spin-polarised, cell with vacuum): 5.0 min (16 k-points) and 18 min (49 k-points) on 16 vCPUs (Intel Xeon).", "r²SCAN+U single point with band energies (34 atoms, 16 k-points, bands at 1 k-point, spin-polarised): 38 s on 4 vCPUs (Intel Xeon).", "HSE06 single point with band energies (34 atoms, 16 k-points, bands at 3 k-points, spin-polarised): 3.3 min on 16 vCPUs (Intel Xeon).", "HSE06 single point (68 atoms, 4 k-points, spin-polarised, cell with vacuum): 6.3 h on 16 vCPUs (Intel Xeon).", "HSE06 single point, unfinished (68 atoms, 9 k-points, spin-polarised, cell with vacuum): 10 h on 16 vCPUs (Intel Xeon).", "Together these used 474 vCPU-hours.", "These runs were for 6 cuts of its faces together."]}}